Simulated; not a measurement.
{"formula": "Ga3Te3I", "space_group": "Pnma", "property": "electric field gradients and quadrupole couplings", "method": {"name": "r²SCAN+rVV10", "program": "dft", "known_error": "In our tests on 74 crystals, 83 quadrupole couplings of various elements lay typically 10% from the measured ones, and within 25% four times in five, though small ones can be far off."}, "notes": ["The gradients are for atoms at rest. Vzz is the tensor's principal value of largest size. A coupling is the size of eQVzz/h, for the isotope's tabulated quadrupole moment Q (Stone, IAEA, INDC(NDS)-0833, 2021). A site's number counts its element's sites in the structure's order.", "Spin–orbit coupling is left out, which can move the gradients at and beside Te and I. In our tests it moved some heavy elements' by next to nothing, and Bi's in Bi₂Se₃ by over half.", "The remaining notes are on the crystal's structure and ground state.", "The gap in r²SCAN+rVV10 is typically 20 to 30% too narrow, by our tests."], "caution": "Some of these results are doubtful; see the notes after them.", "values": {"sites": {"Ga1": {"Vzz_1e21_V_per_m2": -7.45, "asymmetry": 0.06, "isotope": "69Ga", "quadrupole_coupling_size_MHz": 30.8, "highest_NQR_line_MHz": 15.4}, "Ga2": {"Vzz_1e21_V_per_m2": -1.09, "asymmetry": 0.52, "isotope": "69Ga", "quadrupole_coupling_size_MHz": 4.51, "highest_NQR_line_MHz": 2.36}, "Ga3": {"Vzz_1e21_V_per_m2": -7.55, "asymmetry": 0.15, "isotope": "69Ga", "quadrupole_coupling_size_MHz": 31.2, "highest_NQR_line_MHz": 15.7}, "Te1": {"Vzz_1e21_V_per_m2": -15.4, "asymmetry": 0.15}, "Te2": {"Vzz_1e21_V_per_m2": -15.1, "asymmetry": 0.42}, "Te3": {"Vzz_1e21_V_per_m2": 11.4, "asymmetry": 0.93}, "I": {"Vzz_1e21_V_per_m2": 59.0, "asymmetry": 0.19, "Vzz_axis": "towards a neighbouring Ga", "isotope": "127I", "quadrupole_coupling_size_MHz": 982, "highest_NQR_line_MHz": 293}}}, "structure": {"cell": {"a": 11.205, "b": 4.1, "c": 19.59}, "sites": [["Ga", "4c", 0.0584, 0.25, 0.0996], ["Ga", "4c", 0.1605, 0.25, 0.6325], ["Ga", "4c", 0.1729, 0.25, 0.9939], ["Te", "4c", 0.0838, 0.25, 0.8686], ["Te", "4c", 0.1722, 0.25, 0.4983], ["Te", "4c", 0.2325, 0.25, 0.1926], ["I", "4c", 0.4433, 0.25, 0.8295]], "relaxed_in": "r²SCAN+rVV10", "starting_structure": "a measured one from the Crystallography Open Database"}, "ground_state": {"method": "r²SCAN+rVV10", "program": "dft", "energy_above_hull_meV_per_atom": 0, "magnetic_order": "none"}, "notes_on_the_results": {"notes": ["By Löwdin's projections, I's p orbital along the axis of Vzz holds 1.46 electrons, and the two across it 1.90 each on average. These counts move charge from anions to cations, so they compare only between sites with like neighbours, and to about 0.03 electron. In our tests such counts followed large changes of a gradient, but not always those of about 10%.", "Where the asymmetry is near 1, Vzz's sign and axis say little."]}, "run_times": {"this_property": ["r²SCAN+rVV10 single point with electric field gradients (28 atoms, 40 k-points): 27 s on 16 vCPUs (AMD EPYC).", "r²SCAN+rVV10 single point (28 atoms, 40 k-points): 52 s on 16 vCPUs (AMD EPYC).", "Together these used 21 vCPU-minutes."]}}